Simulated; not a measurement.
{"material": "amorphous Si₇₃La₁₂Al₁₀B₅ oxide", "family": "silicate glasses and oxynitrides", "design": {"base": "Si", "second": "La", "second_percent": 12, "third": "Al", "third_percent": 10, "fourth": "B", "fourth_percent": 5, "nitrogen": 0}, "nominal_atomic_percent": {"Al": 3.49, "B": 1.75, "La": 4.19, "O": 65.1, "Si": 25.48}, "method": "One cell of this glass, which learned potentials quenched from the melt and DFT then relaxed. One cell's values scatter about the glass's. Springs kept the hot anions from pairing. So fast a quench leaves more disorder than a real glass has, and the composition may really crystallise or unmix. VASP then calculated the cells in r²SCAN+rVV10 at one k-point, without spin. A cell counts as relaxed if no force is over 0.15 eV/Å. A learned potential proposes how the ions follow a strain or a field, and directions in which it slides are pinned. That can leave one cell's modulus a fifth too high. The moduli are Voigt's averages, an upper bound. Neighbours are counted within 1.32 times the cation's usual distance to its three nearest anions, and their means are over the cations. The mean bond length averages each kind of bond's median. The formation energy is from the elements' crystals and molecules, whose runs had their own cutoff and k-meshes, with no correction. The electrons' responses are plain r²SCAN's. The spectrum is of independent electrons on a finer mesh, with the empty bands raised by HSE06's shift. Tauc's line is fitted where α is 30,000 to 200,000 per cm, and no gap is given where it ends well below the cells' lowest transitions. The index is at 633 nm, from ε∞ in a finite field, with that spectrum's dispersion.", "check_against_measurements": {"summary": "Against measurements on dense films and bulk glasses of oxides and oxynitrides, this method's mean error, and its root-mean-square error in a change, were: density 1% low and 5% (45 cases); Young's modulus 18% low and 21% (29 cases); index 1% high and 3% (34 cases); dielectric constant κ 3% low and 37% (76 cases); Tauc gap 13% low and 23% (31 cases, and 1 with no value). Over amorphous materials of all sorts, they were 1% high and 2% for 50 bond lengths, and 1% high and 13% for 53 coordination numbers. No formation energy or thermal conductivity was compared.", "properties": {"density": {"bar": "met", "least_change_taken_as_resolved": "12%"}, "Young's modulus": {"bar": "missed, with an error in a change of 21% (23% among films), against a bar of 11% and 64% for predicting no change", "least_change_taken_as_resolved": "26%"}, "refractive index": {"bar": "missed, with an error in a change of 4.1% among films, against a bar of 3.5% and 19% for predicting no change", "least_change_taken_as_resolved": "7%"}, "dielectric constant κ": {"bar": "missed, with an error in a change of 37% (45% among films), against a bar of 15% and 90% for predicting no change", "least_change_taken_as_resolved": "57%"}, "Tauc gap": {"bar": "missed, with an error in a change of 23%, against a bar of 9% and 39% for predicting no change", "least_change_taken_as_resolved": "26%"}, "mean bond length": {"bar": "missed, with an error in a change of 2.7% among films, against a bar of 2% and 22% for predicting no change", "least_change_taken_as_resolved": "4%"}, "mean coordination number": {"bar": "missed, with an error in a change of 13% (15% among films), against a bar of 10% and 69% for predicting no change", "least_change_taken_as_resolved": "17%"}}}, "atoms_in_the_cell": {"Al": 3, "B": 1, "La": 4, "O": 64, "Si": 26}, "density_g_per_cm3": 2.65, "youngs_modulus_gpa": 60.61, "mean_coordination": 4.176, "mean_bond_length_angstrom": 1.784, "formation_energy_ev_per_atom": -3.064, "static_dielectric_constant": 5.078, "refractive_index": 1.519, "tauc_gap_ev": 6.77, "bulk_modulus_gpa": 46.105, "shear_modulus_gpa": 23.659, "electronic_dielectric_constant": 2.283, "hse06_gap_between_levels_at_gamma_ev": 5.901, "failures": [], "structure_from_the_learned_potential": {"cubic_cell_side_angstrom": 11.452, "positions_angstrom": {"Al": [[2.587, 0.557, 3.61], [5.759, 4.818, 5.738], [11.288, 4.048, 6.059]], "B": [[9.707, 1.819, 6.209]], "La": [[0.201, 8.569, 10.045], [0.282, 4.766, 2.69], [5.246, 2.537, 3.532], [2.466, 5.44, 10.794]], "O": [[5.863, 3.726, 7.055], [4.17, 4.228, 5.105], [2.315, 2.998, 9.87], [10.326, 0.135, 11.246], [2.681, 5.511, 3.479], [10.965, 10.793, 8.254], [3.264, 2.174, 7.449], [7.052, 4.192, 4.648], [6.221, 10.524, 1.967], [8.412, 8.602, 5.711], [3.937, 9.237, 1.646], [2.832, 6.245, 6.139], [6.195, 9.297, 6.986], [10.709, 2.278, 1.363], [8.89, 0.92, 8.844], [6.728, 0.286, 10.229], [3.651, 6.593, 1.328], [5.259, 6.207, 3.326], [11.138, 2.459, 10.272], [8.234, 5.133, 6.755], [1.715, 9.674, 8.861], [1.42, 4.523, 0.915], [4.027, 8.109, 4.695], [10.756, 6.697, 2.1], [6.455, 8.419, 3.968], [10.362, 9.157, 1.084], [4.514, 11.145, 0.075], [11.421, 11.344, 2.074], [8.56, 2.108, 11.101], [10.925, 2.369, 6.349], [9.427, 5.59, 9.053], [1.491, 1.328, 0.365], [4.382, 1.245, 9.551], [6.901, 2.673, 9.202], [4.363, 11.198, 6.858], [4.534, 3.859, 9.243], [1.908, 8.097, 2.696], [9.948, 4.492, 4.878], [8.806, 8.274, 3.05], [5.823, 6.538, 5.825], [1.449, 0.757, 9.247], [11.452, 5.021, 7.449], [1.501, 1.812, 2.959], [8.732, 11.206, 1.728], [11.171, 8.928, 3.63], [7.01, 1.404, 2.932], [8.574, 2.554, 5.941], [1.593, 8.411, 5.389], [3.365, 1.294, 4.999], [3.655, 8.619, 7.217], [4.006, 0.387, 2.552], [0.518, 6.074, 9.861], [6.786, 5.295, 8.99], [1.895, 10.496, 3.87], [1.768, 0.054, 6.808], [9.508, 0.458, 6.369], [8.536, 9.949, 7.973], [1.325, 4.249, 5.122], [7.808, 7.455, 8.03], [7.857, 10.575, 4.048], [10.855, 7.61, 8.211], [4.914, 10.1, 9.136], [2.064, 7.964, 0.002], [4.449, 4.076, 2.02]], "Si": [[2.854, 8.069, 1.387], [3.183, 0.815, 6.533], [4.759, 9.775, 7.546], [6.065, 3.906, 8.609], [1.135, 10.995, 8.219], [8.466, 4.115, 5.486], [1.202, 1.882, 10.324], [1.312, 9.029, 3.903], [2.745, 5.019, 5.067], [3.626, 2.522, 8.979], [7.431, 11.346, 2.687], [8.094, 5.883, 8.197], [5.144, 11.385, 10.091], [7.742, 1.476, 9.822], [0.604, 1.35, 1.732], [9.471, 11.244, 7.824], [10.108, 1.788, 11.332], [3.01, 7.862, 5.936], [10.31, 8.166, 2.482], [4.043, 5.532, 2.514], [4.659, 10.677, 1.603], [5.43, 7.335, 4.488], [7.935, 8.971, 4.216], [10.169, 10.771, 1.215], [10.951, 6.046, 8.569], [7.732, 8.801, 7.17]]}}, "structure_relaxed_by_dft": {"cubic_cell_side_angstrom": 11.46, "positions_angstrom": {"Al": [[2.592, 0.556, 3.619], [5.778, 4.806, 5.727], [11.313, 4.035, 6.066]], "B": [[9.718, 1.817, 6.224]], "La": [[0.205, 8.599, 10.035], [0.249, 4.727, 2.735], [5.246, 2.526, 3.482], [2.419, 5.455, 10.846]], "O": [[5.888, 3.733, 7.058], [4.185, 4.229, 5.099], [2.305, 3.026, 9.857], [10.327, 0.083, 11.233], [2.678, 5.541, 3.509], [10.973, 10.843, 8.275], [3.28, 2.197, 7.449], [7.074, 4.193, 4.643], [6.243, 10.536, 1.954], [8.413, 8.613, 5.718], [3.946, 9.233, 1.665], [2.838, 6.238, 6.166], [6.199, 9.323, 6.995], [10.722, 2.222, 1.348], [8.877, 0.925, 8.838], [6.714, 0.286, 10.234], [3.606, 6.596, 1.337], [5.257, 6.23, 3.308], [11.138, 2.417, 10.253], [8.259, 5.164, 6.732], [1.715, 9.677, 8.814], [1.381, 4.494, 0.946], [4.018, 8.105, 4.697], [10.766, 6.686, 2.195], [6.446, 8.438, 3.988], [10.379, 9.126, 1.1], [4.506, 11.142, 0.081], [0.037, 11.305, 2.015], [8.567, 2.076, 11.113], [10.944, 2.361, 6.363], [9.446, 5.596, 9.043], [1.525, 1.347, 0.347], [4.367, 1.269, 9.582], [6.898, 2.678, 9.221], [4.356, 11.214, 6.847], [4.545, 3.884, 9.249], [1.891, 8.119, 2.719], [9.978, 4.464, 4.871], [8.801, 8.291, 3.06], [5.819, 6.528, 5.82], [1.491, 0.747, 9.252], [0.0, 5.049, 7.425], [1.5, 1.799, 2.956], [8.782, 11.196, 1.762], [11.163, 8.966, 3.655], [7.036, 1.413, 2.9], [8.583, 2.565, 5.979], [1.582, 8.399, 5.407], [3.369, 1.315, 4.993], [3.671, 8.614, 7.221], [4.015, 0.374, 2.565], [0.521, 6.108, 9.836], [6.826, 5.289, 8.984], [1.906, 10.508, 3.913], [1.762, 0.089, 6.797], [9.51, 0.451, 6.367], [8.546, 9.957, 7.98], [1.348, 4.224, 5.141], [7.799, 7.463, 8.029], [7.844, 10.594, 4.064], [10.843, 7.638, 8.203], [4.889, 10.129, 9.135], [2.035, 8.0, 0.025], [4.415, 4.089, 2.025]], "Si": [[2.836, 8.087, 1.411], [3.184, 0.839, 6.527], [4.754, 9.795, 7.546], [6.079, 3.913, 8.613], [1.137, 11.019, 8.205], [8.486, 4.117, 5.486], [1.213, 1.885, 10.31], [1.299, 9.049, 3.932], [2.755, 5.014, 5.083], [3.631, 2.548, 8.983], [7.453, 11.355, 2.682], [8.116, 5.895, 8.183], [5.127, 11.404, 10.102], [7.735, 1.472, 9.829], [0.631, 1.33, 1.709], [9.473, 11.257, 7.828], [10.116, 1.741, 11.324], [3.008, 7.858, 5.944], [10.315, 8.169, 2.517], [4.024, 5.547, 2.526], [4.672, 10.675, 1.61], [5.428, 7.338, 4.488], [7.929, 8.987, 4.226], [10.2, 10.746, 1.213], [10.959, 6.069, 8.546], [7.734, 8.815, 7.175]]}}, "run_times": ["melt and quench on the learned potential PET-MAD-S 1.6 (with VASP's single points, to correct its pressure), 6 runs (98 to 103 atoms): 6,355 to 7,536 s each on 4 vCPUs (AMD EPYC).", "r²SCAN+rVV10 relaxation in VASP, 6 runs (98 to 103 atoms): 402 to 936 s each on 16 vCPUs (AMD EPYC, Intel Xeon).", "r²SCAN response to a field in VASP, 4 runs (98 to 100 atoms): 1,456 to 2,805 s each on 16 vCPUs (AMD EPYC, Intel Xeon).", "r²SCAN+rVV10 force constants in VASP, 4 runs (98 to 100 atoms): 565 to 857 s each on 16 vCPUs (AMD EPYC, Intel Xeon).", "r²SCAN+rVV10 elastic constants in VASP, 6 runs (98 to 103 atoms): 1,068 to 1,400 s each on 16 vCPUs (AMD EPYC, Intel Xeon).", "HSE06 levels in VASP, 4 runs (98 to 100 atoms): 184 to 260 s each on 16 vCPUs (AMD EPYC, Intel Xeon).", "r²SCAN optical spectrum in VASP, 4 runs (98 to 100 atoms): 599 to 1,421 s each on 16 vCPUs (AMD EPYC, Intel Xeon).", "r²SCAN response to a field in VASP (again, by damped steps, as the Born charges had missed their sum rule) (98 atoms): 1,667 s on 16 vCPUs (Intel Xeon)."]}